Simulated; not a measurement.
{"formula": "KYP2O7", "space_group": "Cmcm", "property": "effective masses", "method": {"name": "r²SCAN without spin–orbit coupling or phonons, as the bare bands' conductivity masses, averaged over each edge's carriers at 300 K", "program": "The DFT code and BoltzTraP2 26.3.1", "known_error": "We have no test on bands as narrow as its holes', whose masses depend strongly on the functional, and whose real carriers often hop as small polarons, while in our tests the electrons' masses of 12 semiconductors were 8% off HSE06's."}, "notes": ["A carrier's mass is the harmonic mean over directions.", "The distance to the next band is the least at one k-point, among the states within 0.1 eV of the edge.", "The remaining notes are on the crystal's structure and ground state.", "The gap in r²SCAN is typically 20 to 30% too narrow, by our tests."], "values": {"electron_mass_mₑ": 0.52, "electron_masses_by_direction_mₑ": {"along c": 0.51, "along b": 0.53, "along a": 0.53}, "electron_density_of_states_mass_mₑ": 0.52, "effective_density_of_conduction_states_at_300_K_per_cm3": 9.4e+18, "conduction_bottom_at": "Γ", "distance_to_the_next_conduction_band_eV": 0.76, "hole_mass_mₑ": 3.5, "hole_masses_by_direction_mₑ": {"along a": 2.4, "along b": 2.5, "along c": 22}, "hole_density_of_states_mass_mₑ": 4.1, "effective_density_of_valence_states_at_300_K_per_cm3": 2.1e+20, "valence_top_at": "Γ", "distance_to_the_next_valence_band_eV": 0.0}, "structure": {"cell": {"a": 5.744, "b": 9.21, "c": 12.212}, "sites": [["K", "4c", 0, 0.3027, 0.25], ["Y", "4a", 0, 0, 0], ["P", "8f", 0, 0.3574, 0.6293], ["O", "4c", 0, 0.719, 0.25], ["O", "8f", 0, 0.2301, 0.552], ["O", "16h", 0.2197, 0.4486, 0.6242]], "relaxed_in": "r²SCAN", "starting_structure": "a calculated one from the Materials Project"}, "ground_state": {"method": "r²SCAN", "program": "dft", "energy_above_hull_meV_per_atom": 14, "magnetic_order": "none"}, "run_times": {"this_property": ["r²SCAN single point with band energies, 5 runs (22 atoms, 32 k-points): from 10 s (bands at 42 k-points) to 27 s (bands at 320 k-points) on 16 vCPUs (AMD EPYC), summing to 85 s.", "r²SCAN single point with band energies (22 atoms, 32 k-points, bands at 14 k-points): 10 s on 4 vCPUs (AMD EPYC).", "BoltzTraP2, band interpolation and Boltzmann transport (22 atoms, 6 bands, 287 irreducible k-points): 10 s on 4 vCPUs (Intel Xeon).", "Together these used 24 vCPU-minutes."]}}